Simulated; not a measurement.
{"formula": "Ba3TaAs4", "space_group": "Pnma", "property": "electric field gradients and quadrupole couplings", "method": {"name": "r²SCAN+rVV10", "program": "dft", "known_error": "In our tests on 74 crystals, 83 quadrupole couplings of various elements lay typically 10% from the measured ones, and within 25% four times in five, though small ones can be far off."}, "notes": ["The gradients are for atoms at rest. Vzz is the tensor's principal value of largest size. A coupling is the size of eQVzz/h, for the isotope's tabulated quadrupole moment Q (Stone, IAEA, INDC(NDS)-0833, 2021). A site's number counts its element's sites in the structure's order.", "Spin–orbit coupling is left out, which can move the gradients at and beside Ta. In our tests it moved some heavy elements' by next to nothing, and Bi's in Bi₂Se₃ by over half."], "caution": "Some of these results are doubtful; see the notes after them.", "structure": {"cell": {"a": 9.126, "b": 10.958, "c": 9.983}, "sites": [["Ba", "4c", 0.146, 0.25, 0.0826], ["Ba", "8d", 0.0474, 0.5462, 0.3068], ["Ta", "4c", 0.2458, 0.25, 0.5251], ["As", "4c", 0.0068, 0.25, 0.414], ["As", "4c", 0.2002, 0.25, 0.7633], ["As", "8d", 0.1426, 0.5463, 0.9802]], "relaxed_in": "r²SCAN+rVV10", "starting_structure": "a calculated one from the Alexandria database"}, "values": {"sites": {"Ba1": {"Vzz_1e21_V_per_m2": -6.38, "asymmetry": 0.64, "isotope": "137Ba", "quadrupole_coupling_size_MHz": 36.4, "highest_NQR_line_MHz": 19.4}, "Ba2": {"Vzz_1e21_V_per_m2": 5.7, "asymmetry": 0.48, "isotope": "137Ba", "quadrupole_coupling_size_MHz": 32.6, "highest_NQR_line_MHz": 16.9}, "Ta": {"Vzz_1e21_V_per_m2": 12.2, "asymmetry": 0.28, "isotope": "181Ta", "quadrupole_coupling_size_MHz": 934, "highest_NQR_line_MHz": 198}, "As1": {"Vzz_1e21_V_per_m2": -11.5, "asymmetry": 0.14, "Vzz_axis": "towards a neighbouring Ta", "isotope": "75As", "quadrupole_coupling_size_MHz": 86.7, "highest_NQR_line_MHz": 43.5}, "As2": {"Vzz_1e21_V_per_m2": -8.12, "asymmetry": 0.08, "Vzz_axis": "towards a neighbouring Ta", "isotope": "75As", "quadrupole_coupling_size_MHz": 61.1, "highest_NQR_line_MHz": 30.6}, "As3": {"Vzz_1e21_V_per_m2": 20.0, "asymmetry": 0.48, "Vzz_axis": "at 60° to its shortest bond (to Ta)", "isotope": "75As", "quadrupole_coupling_size_MHz": 150, "highest_NQR_line_MHz": 77.9}}}, "ground_state": {"method": "r²SCAN+rVV10", "program": "dft", "energy_above_hull_meV_per_atom": 15, "magnetic_order": "none"}, "notes_on_the_results": {"notes": ["By Löwdin's projections, As1's p orbital along the axis of Vzz holds 1.34 electrons, and the two across it 1.29 each on average; As2's p orbital along the axis of Vzz holds 1.28 electrons, and the two across it 1.27 each on average; As3's p orbital along the axis of Vzz holds 1.05 electrons, and the two across it 1.34 each on average. These counts move charge from anions to cations, so they compare only between sites with like neighbours, and to about 0.03 electron. In our tests such counts followed large changes of a gradient, but not always those of about 10%.", "At Ba1, Ba2 and Ta, a coarser mesh of k-points may change the gradient by up to a quarter, or by 0.04 × 10²¹ V/m² where it is small."]}, "run_times": {"this_property": ["r²SCAN+rVV10 single point with electric field gradients, 2 runs (32 atoms): 42 s (54 k-points) and 55 s (120 k-points) on 16 vCPUs (AMD EPYC).", "r²SCAN+rVV10 single point (32 atoms, 96 k-points): 68 s on 16 vCPUs (AMD EPYC).", "Together these used 44 vCPU-minutes."]}}